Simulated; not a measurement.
{"molecule": "Ir(acac)(cod)", "what": "How (acetylacetonato)(1,5-cyclooctadiene)iridium ionises, takes up an electron and breaks into ions, in the gas", "formula": "C13H19IrO2", "ligands": {"acac": "acetylacetonato", "cod": "1,5-cyclooctadiene"}, "about": "Each species is calculated as one molecule in vacuum, in its lowest form found. Molecules are chosen to fill series, and some have never been made.", "series": ["The ions of M(acac)(cod), in the gas", "The ions of Ir(cod)X, in the gas", "The ions of Ir(acac)L (L neutral), in the gas", "Ions by the loss of acac from M(acac)(cod), in the gas", "Ions by the loss of X from Ir(cod)X, in the gas", "Ions by the loss of acac from Ir(acac)L (L neutral), in the gas", "Ions by the loss of cod from M(acac)(cod), in the gas", "Ions by the loss of cod from Ir(cod)X, in the gas", "Ions by the loss of L from Ir(acac)L (L neutral), in the gas"], "method": {"program": "PySCF 2.15.1, with density fitting. Our own code converges most of its orbitals, by direct minimisation, moves the atoms, and does some of its sums in a faster order.", "structures": "Relaxed in ωB97X-D3(BJ) and def2-TZVP (def2-SVP on C and H past 12 atoms), with core potentials beyond Kr, and with diffuse s and p functions for an anion. Differences of its forces gave the harmonic vibrations. Hirshfeld's charges and spins rest on spherical, spin-restricted Hartree–Fock atoms in their ground configurations, with fractional fillings.", "search": "A neutral's shapes, conformers and spins were searched with the learned potential OrbMol-v2, and then with DFT. Each ion was relaxed in its likely spins, first in def2-SVP, from the neutral's structure, from forms that the potential proposed and, with up to 8 atoms, from stretched and bent ones. It's the lowest form that any start reached, even if its bonds changed. Other isomers weren't searched for, and may lie lower.", "energies": "Differences of single points on those structures, with all electrons and scalar relativity (X2C), in x2c-TZVPPall with diffuse s, p and d functions (on H, x2c-TZVPall with a diffuse s). Each electronic state is the lowest found in ωB97X-D3(BJ), and the other methods start from it. Open shells are unrestricted, and so is a singlet where that was found to lower it. The main method is ωB97M-V, whose VV10 term is added after convergence, and B2GP-PLYP is a double hybrid. Each species has the spin that is lowest in ωB97M-V, unless all three other functionals put another lower. PBE0, and r²SCAN more so, tend to spread a hole or an extra electron too widely, which makes such ions too stable. An anion counts only if it holds its electron, in ωB97M-V and at its own structure, since the energy of one that doesn't depends on the basis.", "shared_terms": "Every method's value includes the same spin–orbit shift, from two-component X2C with Boettger's screening, in a split-valence basis, with 30% exact and 70% non-collinear Slater exchange, whose spin part is scaled where a transition metal's spin would otherwise change. In tests that scaling itself lowered a state by up to 0.14 eV (2% of an ionisation energy), and which states had it isn't recorded. The shift can also miss much of a degenerate level's lowering, which matters most in small radicals of heavy metals. Adiabatic values and thresholds are for 0 K, with the same unscaled zero-point energies. Vertical ones have none. An affinity is positive where the anion lies below the neutral.", "neutrals_whose_search_was_refined_in_PBE0-D3(BJ)_in_dft": ["Ir(acac)(cod)", "Ir(cod)", "acac", "Ir(acac)", "cod"]}, "checks_against_measurements": ["On 24 measured vertical ionisation energies of transition metals' compounds (d⁰ and d¹⁰ halides and oxides, metallocenes and two carbonyls), ωB97M-V is off by a mean of 0.22 eV (2.3%), which passes the limit of 5% that was set beforehand, as do its trends. It had no case like this one, so this counts as unchecked.", "On 23 measured adiabatic ionisation energies of transition metals' compounds (small oxides, carbonyls, Cp compounds and three monofluorides), ωB97M-V is off by a mean of 0.22 eV (2.9%), which passes the limit of 5% that was set beforehand, as do its trends. It had no case like this one, so this counts as unchecked.", "On 36 measured adiabatic electron affinities of transition metals' compounds (mostly oxides and carbonyls, with only two halides), ωB97M-V is off by a mean of 0.20 eV (9.8%), which passes the limit of 12% that was set beforehand, as do its trends. It had no case like this one, so this counts as unchecked.", "On 14 measured vertical detachment energies (two thirds of them of metal halides' closed-shell anions), ωB97M-V is off by a mean of 0.13 eV (2.7%), but that is too few to judge. It gave no value for 1 more. Its mean signed error is -2.0%, and its largest is 0.22 eV. Its differences between related molecules are 17% off, and 5 of the 5 that are clearly not zero have the right sign. The other methods' mean errors are PBE0-D3(BJ) 11.1% on 14, r²SCAN-D4 15.0% on 14, B2GP-PLYP-D3(BJ) 5.4% on 14, CCSD(T) 1.2% on 14.", "On 16 measured thresholds of dissociative ionisation (of halomethanes, three hydrides and three carbonyls), ωB97M-V is off by a mean of 0.25 eV (2.1%), which passes the limit of 3% that was set beforehand, as do its trends. It had no case like this one, so this counts as unchecked.", "Vertical affinities and the other thresholds have no check of their own."], "check_of_the_search": "120 of these molecules, of up to 25 atoms, were drawn at random and calculated again from other starts, with twice the search. Of 63 main-group ones, 59 kept their ionisation energies and adiabatic affinity within 0.05 eV (about 0.5% of an ionisation energy), and in 1 a value changed by over 0.2 eV or only one search found the ion. Of 57 with a transition metal, 54 kept their ionisation energies and adiabatic affinity within 0.05 eV (about 0.5% of an ionisation energy), and in none a value changed by over 0.2 eV or only one search found the ion.", "check_in_a_second_code": "Psi4 1.11 repeated ωB97M-V's single points for 56 small molecules drawn at random, from its own first guess and with no search for the electronic state. Of 99 adiabatic ionisation energies and affinities, 88 agree within 0.02 eV (about 0.2% of an ionisation energy, or 1% of an affinity), and 9 differ by over 0.1 eV. In 8 of those Psi4's total energies are the higher, as they would be if it stopped in a higher state. The median difference is 0.3 meV. ", "doubts": ["Some of these results are doubtful; see the notes after them."], "ionisation": {"vertical_ionisation_energy": {"eV": {"ωB97M-V": 6.9, "PBE0-D3(BJ)": 6.82, "r²SCAN-D4": 6.78, "B2GP-PLYP-D3(BJ)": 7.15}, "agreement": "They agree on its sign, and span 0.37 eV (5% of ωB97M-V's).", "of_which_eV": {"spin–orbit": -0.09}}, "adiabatic_ionisation_energy": {"eV": {"ωB97M-V": 6.73, "PBE0-D3(BJ)": 6.7, "r²SCAN-D4": 6.69, "B2GP-PLYP-D3(BJ)": 7.02}, "agreement": "They agree on its sign, and span 0.33 eV (5% of ωB97M-V's).", "of_which_eV": {"zero-point": 0.01, "spin–orbit": -0.12}}, "the_ion's_relaxation_from_the_neutral's_structure_in_ωB97M-V_eV": -0.15, "the_orbital_that_is_emptied_in_ωB97M-V": {"percent_on": {"Ir 5d": 82, "Ir 6s": 8}, "rms_radius_Å": 1.3, "without_that_electron_it_is_a": "doublet"}}, "attachment": {"adiabatic_electron_affinity": {"eV": {"ωB97M-V": 0.2, "PBE0-D3(BJ)": 0.31, "r²SCAN-D4": 0.42, "B2GP-PLYP-D3(BJ)": 0.18}, "agreement": "They agree on its sign, and span 0.24 eV (120% of ωB97M-V's).", "of_which_eV": {"zero-point": 0.13, "spin–orbit": 0.01}}, "anion's_vertical_detachment_energy": {"eV": {"ωB97M-V": 0.4, "PBE0-D3(BJ)": 0.5, "r²SCAN-D4": 0.53, "B2GP-PLYP-D3(BJ)": 0.32}, "agreement": "They agree on its sign, and span 0.21 eV (53% of ωB97M-V's).", "of_which_eV": {"spin–orbit": 0.01}}, "the_extra_electron's_orbital_in_the_relaxed_anion_in_ωB97M-V": {"percent_on": {"C 2p": 62, "O 2p": 23, "H 1s": 9, "beyond the free atoms' filled and partly filled shells": 6}, "rms_radius_Å": 2.2, "without_that_electron_it_is_a": "singlet"}, "notes": ["At the neutral's structure, Ir(acac)(cod)⁻ isn't bound in these calculations, so no vertical affinity is given."]}, "breaking": {"a_threshold_is": "The least energy that an electron has to bring, for two parts at rest in their lowest forms. An ion can appear later than that, since no barrier or rate of breaking is calculated, and attachment happens only at the molecule's resonances, which aren't calculated either. A negative threshold means that the step gives out energy. To break a bond into neutrals or an ion pair, an electron usually has to excite the molecule first, which can take several eV more than the energy given. Only the breaks that are listed were calculated, and another, such as one within a ligand or the loss of H2 or HX, may need less.", "breaks": [{"parts": [{"species": "Ir(cod)", "name": "(1,5-cyclooctadiene)iridium", "spins": {"Ir(cod)": "doublet", "Ir(cod)⁺": "singlet", "Ir(cod)⁻": "triplet"}, "in_ωB97M-V_eV": {"adiabatic ionisation energy": 5.85, "adiabatic electron affinity": 0.38}}, {"species": "acac", "name": "the neutral radical of the acetylacetonato ligand", "spins": {"acac": "doublet", "acac⁺": "singlet", "acac⁻": "singlet"}, "in_ωB97M-V_eV": {"adiabatic ionisation energy, to acac⁺ (rearranged)": 8.28, "adiabatic electron affinity": 2.71}, "notes": ["acac⁺ has 1 new O–C contact at a bonding distance (1.54 Å).", "In the search's def2-SVP, the lowest form with the neutral's bonds is a triplet 1.3 eV higher, which may not be a minimum."]}], "thresholds": [{"bond dissociation energy at 0 K": "Ir(acac)(cod) → Ir(cod) + acac", "eV": {"ωB97M-V": 5.15, "PBE0-D3(BJ)": 5.05, "r²SCAN-D4": 5.15, "B2GP-PLYP-D3(BJ)": 5.33}, "agreement": "They agree on its sign, and span 0.28 eV (5% of ωB97M-V's).", "of_which_eV": {"zero-point": -0.2, "spin–orbit": -0.01}}, {"dissociative ionisation": "e⁻ + Ir(acac)(cod) → Ir(cod)⁺ + acac + 2 e⁻", "eV": {"ωB97M-V": 10.99, "PBE0-D3(BJ)": 10.84, "r²SCAN-D4": 10.96, "B2GP-PLYP-D3(BJ)": 11.12}, "agreement": "They agree on its sign, and span 0.28 eV (3% of ωB97M-V's).", "of_which_eV": {"zero-point": -0.14, "spin–orbit": 0.01}, "dissociation_energy_of_Ir(acac)(cod)⁺_into_these_in_ωB97M-V_eV": 4.27}, {"dissociative ionisation": "e⁻ + Ir(acac)(cod) → Ir(cod) + acac⁺ (rearranged) + 2 e⁻", "eV": {"ωB97M-V": 13.43, "PBE0-D3(BJ)": 13.42, "r²SCAN-D4": 13.57, "B2GP-PLYP-D3(BJ)": 13.65}, "agreement": "They agree on its sign, and span 0.23 eV (2% of ωB97M-V's).", "of_which_eV": {"zero-point": -0.18, "spin–orbit": -0.01}, "dissociation_energy_of_Ir(acac)(cod)⁺_into_these_in_ωB97M-V_eV": 6.7}, {"dissociative attachment": "e⁻ + Ir(acac)(cod) → Ir(cod)⁻ + acac", "eV": {"ωB97M-V": 4.76, "PBE0-D3(BJ)": 4.63, "r²SCAN-D4": 4.6, "B2GP-PLYP-D3(BJ)": 4.9}, "agreement": "They agree on its sign, and span 0.30 eV (6% of ωB97M-V's).", "of_which_eV": {"zero-point": -0.25, "spin–orbit": -0.03}, "dissociation_energy_of_Ir(acac)(cod)⁻_into_these_in_ωB97M-V_eV": 4.97}, {"dissociative attachment": "e⁻ + Ir(acac)(cod) → Ir(cod) + acac⁻", "eV": {"ωB97M-V": 2.43, "PBE0-D3(BJ)": 2.36, "r²SCAN-D4": 2.44, "B2GP-PLYP-D3(BJ)": 2.52}, "agreement": "They agree on its sign, and span 0.16 eV (7% of ωB97M-V's).", "of_which_eV": {"zero-point": -0.19, "spin–orbit": -0.01}, "dissociation_energy_of_Ir(acac)(cod)⁻_into_these_in_ωB97M-V_eV": 2.64}, {"ion pair": "e⁻ + Ir(acac)(cod) → Ir(cod)⁺ + acac⁻ + e⁻", "eV": {"ωB97M-V": 8.28, "PBE0-D3(BJ)": 8.16, "r²SCAN-D4": 8.25, "B2GP-PLYP-D3(BJ)": 8.31}, "agreement": "They agree on its sign, and span 0.15 eV (2% of ωB97M-V's).", "of_which_eV": {"zero-point": -0.13, "spin–orbit": 0.01}}]}, {"parts": [{"species": "Ir(acac)", "name": "(acetylacetonato)iridium", "spins": {"Ir(acac)": "singlet", "Ir(acac)⁺": "doublet", "Ir(acac)⁻": "quartet"}, "in_ωB97M-V_eV": {"adiabatic ionisation energy": 6.74, "adiabatic electron affinity": 0.72}}, {"species": "cod", "name": "1,5-cyclooctadiene", "spins": {"cod": "singlet", "cod⁺": "doublet"}, "in_ωB97M-V_eV": {"adiabatic ionisation energy": 8.54}, "notes": ["No form of cod⁻ was found that holds its electron and lies less than 1 eV above cod, in ωB97X-D3(BJ) and without zero-point energy."]}], "thresholds": [{"bond dissociation energy at 0 K": "Ir(acac)(cod) → Ir(acac) + cod", "eV": {"ωB97M-V": 5.04, "PBE0-D3(BJ)": 5.21, "r²SCAN-D4": 5.26, "B2GP-PLYP-D3(BJ)": 5.48}, "agreement": "They agree on its sign, and span 0.44 eV (9% of ωB97M-V's).", "of_which_eV": {"zero-point": -0.09, "spin–orbit": -0.09}}, {"dissociative ionisation": "e⁻ + Ir(acac)(cod) → Ir(acac)⁺ + cod + 2 e⁻", "eV": {"ωB97M-V": 11.78, "PBE0-D3(BJ)": 11.99, "r²SCAN-D4": 12.12, "B2GP-PLYP-D3(BJ)": 12.42}, "agreement": "They agree on its sign, and span 0.64 eV (5% of ωB97M-V's).", "of_which_eV": {"zero-point": -0.09, "spin–orbit": -0.28}, "dissociation_energy_of_Ir(acac)(cod)⁺_into_these_in_ωB97M-V_eV": 5.05}, {"dissociative ionisation": "e⁻ + Ir(acac)(cod) → Ir(acac) + cod⁺ + 2 e⁻", "eV": {"ωB97M-V": 13.57, "PBE0-D3(BJ)": 13.55, "r²SCAN-D4": 13.51, "B2GP-PLYP-D3(BJ)": 14.0}, "agreement": "They agree on its sign, and span 0.49 eV (4% of ωB97M-V's).", "of_which_eV": {"zero-point": -0.15, "spin–orbit": -0.09}, "dissociation_energy_of_Ir(acac)(cod)⁺_into_these_in_ωB97M-V_eV": 6.85}, {"dissociative attachment": "e⁻ + Ir(acac)(cod) → Ir(acac)⁻ + cod", "eV": {"ωB97M-V": 4.31, "PBE0-D3(BJ)": 4.54, "r²SCAN-D4": 4.53, "B2GP-PLYP-D3(BJ)": 4.85}, "agreement": "They agree on its sign, and span 0.54 eV (13% of ωB97M-V's).", "of_which_eV": {"zero-point": -0.18, "spin–orbit": -0.16}, "dissociation_energy_of_Ir(acac)(cod)⁻_into_these_in_ωB97M-V_eV": 4.52}, {"ion pair": "e⁻ + Ir(acac)(cod) → Ir(acac)⁻ + cod⁺ + e⁻", "eV": {"ωB97M-V": 12.85, "PBE0-D3(BJ)": 12.88, "r²SCAN-D4": 12.77, "B2GP-PLYP-D3(BJ)": 13.37}, "agreement": "They agree on its sign, and span 0.60 eV (5% of ωB97M-V's).", "of_which_eV": {"zero-point": -0.24, "spin–orbit": -0.16}}]}], "notes": ["In ωB97M-V the lowest dissociative ionisation here is e⁻ + Ir(acac)(cod) → Ir(cod)⁺ + acac + 2 e⁻, at 10.99 eV. It's the lowest in the other methods too.", "In ωB97M-V the lowest dissociative attachment here is e⁻ + Ir(acac)(cod) → Ir(cod) + acac⁻, at 2.43 eV. It's the lowest in the other methods too."]}, "structures": [{"species": "Ir(acac)(cod)", "spin": "singlet", "in_ωB97X-D3(BJ)": {"parts": [{"part": "Ir", "count": 1, "Hirshfeld_charge_e": 0.2}, {"part": "acac", "count": 1, "distances_Å": {"Ir–O": [2.057, 2.058]}, "Hirshfeld_charge_e": -0.13}, {"part": "cod", "count": 1, "distances_Å": {"Ir–C": [2.08, 2.08, 2.094, 2.095]}, "Hirshfeld_charge_e": -0.07}], "angles_degrees": {"O–Ir–O": [91], "O–Ir–cod": [135]}, "zero_point_energy_eV": 8.156, "atoms_Å": "Ir 0.000 0.000 0.000; C -3.073 0.039 3.068; C -2.448 0.127 1.697; O -1.185 -0.047 1.681; C -3.266 0.384 0.583; C -2.842 0.494 -0.752; C -3.861 0.774 -1.830; O -1.646 0.377 -1.176; H -2.610 0.795 3.720; H -4.160 0.188 3.048; H -2.846 -0.948 3.501; H -4.332 0.509 0.774; H -4.881 0.871 -1.434; H -3.581 1.700 -2.354; H -3.831 -0.041 -2.570; C 2.869 0.941 0.397; C 2.379 1.559 -0.924; C 1.191 0.810 -1.501; C 1.122 -0.602 -1.663; C 2.275 -1.539 -1.315; C 2.141 -2.085 0.117; C 1.420 -1.114 1.035; C 1.726 0.270 1.156; H 3.672 0.209 0.215; H 3.317 1.723 1.029; H 3.200 1.622 -1.662; H 2.051 2.594 -0.737; H 0.558 1.409 -2.168; H 0.435 -0.968 -2.437; H 2.295 -2.376 -2.030; H 3.233 -1.013 -1.447; H 3.128 -2.359 0.533; H 1.547 -3.013 0.095; H 0.934 -1.583 1.901; H 1.445 0.749 2.102"}}, {"species": "Ir(acac)(cod)⁺", "spin": "doublet", "⟨S²⟩_in_ωB97M-V": 0.75, "spins_relaxed": ["doublet", "quartet"], "starts_relaxed": {"by the learned potential": 30, "by DFT": 3}, "in_ωB97X-D3(BJ)": {"parts": [{"part": "Ir", "count": 1, "Hirshfeld_charge_e": 0.47, "Hirshfeld_spin": 0.91}, {"part": "acac", "count": 1, "distances_Å": {"Ir–O": [2.009, 2.009]}, "Hirshfeld_charge_e": 0.08, "Hirshfeld_spin": 0.04}, {"part": "cod", "count": 1, "distances_Å": {"Ir–C": [2.14, 2.14, 2.145, 2.145]}, "Hirshfeld_charge_e": 0.45, "Hirshfeld_spin": 0.04}], "angles_degrees": {"O–Ir–O": [91], "O–Ir–cod": [135]}, "zero_point_energy_eV": 8.17, "atoms_Å": "Ir 0.000 0.000 0.000; C 0.455 2.644 -3.362; C -0.192 2.013 -2.164; O 0.519 1.095 -1.603; C -1.460 2.426 -1.739; C -2.170 1.909 -0.648; C -3.524 2.447 -0.294; O -1.759 0.962 0.126; H 1.426 3.068 -3.065; H -0.170 3.428 -3.806; H 0.655 1.864 -4.113; H -1.939 3.222 -2.308; H -3.504 2.818 0.743; H -3.840 3.255 -0.966; H -4.258 1.628 -0.333; C 2.362 -0.456 1.795; C 1.200 -1.033 2.626; C -0.161 -0.726 2.012; C -0.855 -1.592 1.145; C -0.327 -2.917 0.628; C 1.138 -2.843 0.157; C 1.492 -1.480 -0.428; C 2.074 -0.428 0.306; H 2.567 0.577 2.114; H 3.293 -1.020 1.977; H 1.302 -2.120 2.752; H 1.232 -0.608 3.639; H -0.777 0.020 2.532; H -1.941 -1.454 1.086; H -0.969 -3.226 -0.212; H -0.451 -3.690 1.405; H 1.832 -3.075 0.978; H 1.312 -3.610 -0.610; H 1.630 -1.434 -1.516; H 2.623 0.324 -0.274"}}, {"species": "Ir(acac)(cod)⁻", "spin": "doublet", "⟨S²⟩_in_ωB97M-V": 0.78, "spins_relaxed": ["doublet", "quartet"], "starts_relaxed": {"by the learned potential": 26, "by DFT": 3}, "in_ωB97X-D3(BJ)": {"parts": [{"part": "Ir", "count": 1, "Hirshfeld_charge_e": 0.29, "Hirshfeld_spin": 0.0}, {"part": "acac", "count": 1, "distances_Å": {"Ir–O": [2.02, 2.021]}, "Hirshfeld_charge_e": -0.86, "Hirshfeld_spin": 0.98}, {"part": "cod", "count": 1, "distances_Å": {"Ir–C": [2.069, 2.069, 2.086, 2.086]}, "Hirshfeld_charge_e": -0.43, "Hirshfeld_spin": 0.02}], "angles_degrees": {"O–Ir–O": [93], "O–Ir–cod": [133]}, "zero_point_energy_eV": 8.026, "atoms_Å": "Ir 0.000 0.000 0.000; C 1.566 -3.347 2.257; C 1.305 -1.909 1.894; O 0.557 -1.775 0.788; C 1.809 -0.851 2.658; C 1.647 0.521 2.439; C 2.254 1.549 3.356; O 0.957 1.065 1.426; H 0.615 -3.891 2.424; H 2.088 -3.874 1.435; H 2.179 -3.434 3.169; H 2.403 -1.132 3.534; H 2.818 1.081 4.180; H 1.472 2.199 3.795; H 2.941 2.218 2.801; C -2.660 -0.032 -1.482; C -2.601 1.303 -0.715; C -1.179 1.671 -0.317; C -0.068 1.692 -1.218; C -0.211 1.378 -2.708; C 0.060 -0.112 -2.993; C -0.269 -0.992 -1.796; C -1.507 -0.954 -1.081; H -2.640 0.144 -2.571; H -3.623 -0.534 -1.282; H -3.084 2.116 -1.294; H -3.180 1.203 0.219; H -1.108 2.332 0.557; H 0.756 2.368 -0.955; H -1.217 1.664 -3.058; H 0.492 2.001 -3.287; H -0.478 -0.447 -3.903; H 1.135 -0.244 -3.203; H 0.279 -1.943 -1.766; H -1.800 -1.879 -0.568"}}], "notes_on_the_results": {"doubts": ["The doublet of Ir(acac)⁻ lies too close to its quartet to be sure of its spin."]}, "run_times": ["ωB97X-D3(BJ) relaxations of a neutral species, with its vibrations, and its single points in four functionals and with spin–orbit coupling, and its ions at that structure, its Hartree–Fock orbitals and its dipole in small fields, in PySCF (35 atoms): 2,020 s on 32 vCPUs (Intel Xeon).", "search over the ions' shapes, conformers and spins, with the learned potential OrbMol-v2, 5 runs (14 to 35 atoms): 44 to 297 s each on 4 vCPUs (AMD EPYC, Intel Xeon).", "ωB97X-D3(BJ) relaxations of a cation, with its vibrations, and its single points in four functionals and with spin–orbit coupling, in PySCF (35 atoms): 3,168 s on 32 vCPUs (Intel Xeon).", "ωB97X-D3(BJ) relaxations of an anion, with its vibrations, and its single points in four functionals and with spin–orbit coupling, in PySCF (35 atoms): 5,041 s on 32 vCPUs (AMD EPYC).", "ωB97X-D3(BJ) relaxations of a neutral species, with its vibrations, and its single points in four functionals and with spin–orbit coupling, and its ions at that structure, its Hartree–Fock orbitals and its dipole in small fields, in PySCF (21 atoms): 1,624 s on 16 vCPUs (AMD EPYC).", "ωB97X-D3(BJ) relaxations of a cation, with its vibrations, and its single points in four functionals and with spin–orbit coupling, in PySCF (21 atoms): 530 s on 16 vCPUs (AMD EPYC).", "ωB97X-D3(BJ) relaxations of an anion, with its vibrations, and its single points in four functionals and with spin–orbit coupling, in PySCF (21 atoms): 1,648 s on 16 vCPUs (AMD EPYC).", "ωB97X-D3(BJ) relaxations of a neutral species, with its vibrations, and its single points in four functionals and with spin–orbit coupling, and its ions at that structure, its Hartree–Fock orbitals and its dipole in small fields, in PySCF, 3 runs (14 to 20 atoms): 596 to 1,564 s each on 8 vCPUs (AMD EPYC).", "ωB97X-D3(BJ) relaxations of a cation, with its vibrations, and its single points in four functionals and with spin–orbit coupling, in PySCF, 3 runs (14 to 20 atoms): 431 to 1,464 s each on 8 vCPUs (AMD EPYC).", "ωB97X-D3(BJ) relaxations of an anion, with its vibrations, and its single points in four functionals and with spin–orbit coupling, in PySCF, 2 runs (14 to 15 atoms): 517 to 3,616 s each on 8 vCPUs (AMD EPYC, Intel Xeon).", "ωB97X-D3(BJ) relaxations of an anion, in PySCF (20 atoms): 167 s on 8 vCPUs (AMD EPYC)."]}